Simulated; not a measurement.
{"formula": "PtAu2Sb6", "space_group": "P-31m", "property": "relaxed structure and formation energy", "method": {"name": "r²SCAN+rVV10", "program": "dft"}, "notes": ["A learned potential took the relaxation's first steps, and DFT finished it. No distortion of lower symmetry was looked for, except any that an order of spins or orbitals brings, so the crystal may be unstable against one.", "The values with spin–orbit coupling rest on a further run, with no atom moved. All the others leave it out.", "The hull is built from a list of measured and predicted phases of these elements, in the same method. Most of those were relaxed by a learned potential and then loosely by DFT, which in a few left the potential's cell as it was.", "In our tests the cohesive energies of 22 transition metals missed by 0.4 eV per atom on average, and a compound carries its elements' errors in proportion.", "The states at the Fermi level are averaged over about 0.1 eV.", "The formation energy is relative to fcc Pt, fcc Au and rhombohedral Sb.", "Our list of phases has no other structure of this formula, so none was compared."], "structure": {"cell": {"a": 6.958, "c": 5.456}, "sites": [["Pt", "1a", 0, 0, 0], ["Au", "2d", "1/3", "2/3", 0.5], ["Sb", "6k", 0.3568, 0, 0.2047]], "relaxed_in": "r²SCAN+rVV10", "before_relaxation": {"source": "a calculated one from the Alexandria database", "space_group": "P-31m", "cell": {"a": 7.024, "c": 5.574}, "sites": [["Pt", "1a", 0, 0, 0], ["Au", "2d", "1/3", "2/3", 0.5], ["Sb", "6k", 0.3576, 0, 0.2025]]}}, "values": {"formation_energy_eV_per_atom": -0.102, "energy_above_hull_meV_per_atom": 112, "cohesive_energy_eV_per_atom": 3.49, "band_gap_eV": 0.0, "states_at_fermi_level_per_eV_per_atom": 0.39, "unenhanced_sommerfeld_coefficient_mJ_per_K2_per_mol_of_atoms": 0.92, "density_g_per_cm3": 9.58, "volume_Å3_per_atom": 25.42, "magnetic_order": "none", "formation_energy_with_spin_orbit_eV_per_atom": -0.102, "band_gap_with_spin_orbit_eV": 0.0, "states_at_fermi_level_with_spin_orbit_per_eV_per_atom": 0.38, "dimensions_of_bonding": 3, "is_polar": false, "nearest_neighbours_Å": {"Pt–Sb": 2.72, "Au–Sb": 2.76}, "neighbours": {"Pt": "6 Sb at 2.72 Å", "Au": "6 Sb at 2.76 Å [octahedron, angles 87 to 95°]", "Sb": "1 Pt at 2.72 Å, 2 Au at 2.76 Å and 1 Sb at 2.99 Å"}, "lowest_mixture_of_other_formulas": [{"formula": "AuSb2", "space_group": "Pa-3", "share_of_atoms": 0.667, "formation_energy_eV_per_atom": -0.055, "structure_is_from": "the Materials Project"}, {"formula": "PtSb2", "space_group": "Pa-3", "share_of_atoms": 0.333, "formation_energy_eV_per_atom": -0.53, "structure_is_from": "the Materials Project"}], "energy_above_that_mixture_meV_per_atom": 112}, "notes_on_the_results": {"notes": ["No lower state came from starting with parallel spins."], "on_the_method": {"known_error": "On compounds with a large volume per atom in our tests, it missed measured formation enthalpies by 0.06 eV per atom and volumes by 1.7% on average. Its competing phases and elements may have used any of our builds. Put on one zero, their energies agreed within 0.13 meV per atom in nine of ten, but about one magnetic run in fifty ended in another state."}}, "run_times": {"relaxation_and_ground_state": ["The learned potential PET-MAD, first guess at the structure, which DFT may not use (9 atoms): 17 s on 4 vCPUs (AMD EPYC).", "r²SCAN+rVV10 single point, 5 runs (9 atoms): from 10 s (175 k-points, light settings) to 21 s (441 k-points) on 4 vCPUs (AMD EPYC), summing to 81 s.", "r²SCAN+rVV10 relaxation (9 atoms, 162 k-points, 6 steps): 10 s on 16 vCPUs (AMD EPYC).", "r²SCAN+rVV10 single point with band energies (9 atoms, 252 k-points, bands at 138 k-points): 12 s on 16 vCPUs (AMD EPYC).", "r²SCAN+rVV10 single point with density of states (9 atoms, 96 k-points, 768-point k-mesh for the density of states): 10 s on 16 vCPUs (AMD EPYC).", "r²SCAN+rVV10+SOC single point with density of states (9 atoms, 96 k-points, 768-point k-mesh for the density of states): 21 s on 16 vCPUs (Intel Xeon).", "Together these used 21 vCPU-minutes."]}}